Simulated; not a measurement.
{"formula": "Cu2MgSiSe4", "space_group": "Pmn2_1", "property": "Seebeck coefficient against doping and temperature", "of": {"carriers": "holes"}, "method": {"name": "Boltzmann equation at a constant relaxation time, on HSE06's bands with spin–orbit coupling, as our own script fitted them to its levels and r²SCAN's", "program": "The DFT code and BoltzTraP2 26.3.1"}, "notes": ["BoltzTraP2 interpolated the bands from 113 k-points that symmetry leaves distinct, and misses further points near the edges by about 2 meV.", "Each mass is that of one parabolic band with as many holes and the same conductivity or Seebeck coefficient.", "The values without an axis are for grains of all orientations side by side.", "While one sign of carrier conducts, the coefficient depends on how the relaxation time changes with energy, and not on its length. The second set of values has scattering in proportion to the density of states, which in doped crystals missed measurements by more, nearly always falling short, and sometimes had the wrong sign.", "Doping only moves the Fermi level in the static crystal's bands, which is crude at 10²¹ per cm³. Phonon drag and polarons are left out, and whether the crystal can be so doped or so heated isn't calculated.", "The remaining notes are on the crystal's structure and ground state.", "r²SCAN puts Cu's and Ag's filled d levels too high, so such a compound's gap is typically 0.6 to 1.1 eV too narrow, and can close."], "caution": "Some of these results are doubtful; see the notes after them.", "values": {"net_doping_per_cm3": [1e+18, 1e+19, 1e+20, 1e+21], "seebeck_coefficient_microvolt_per_K": {"300 K": [467, 274, 119, 53], "600 K": [596, 400, 222, 107], "900 K": [683, 486, 297, 148]}, "seebeck_coefficient_with_scattering_by_density_of_states_microvolt_per_K": {"300 K": [395, 204, 54, 9], "600 K": [501, 305, 126, 25], "900 K": [573, 375, 187, 50]}, "seebeck_coefficient_by_axis_microvolt_per_K": {"a": {"300 K": [459, 266, 111, 55], "600 K": [587, 391, 214, 107], "900 K": [676, 479, 291, 144]}, "b": {"300 K": [482, 288, 126, 44], "600 K": [597, 400, 217, 104], "900 K": [682, 484, 295, 154]}, "c": {"300 K": [490, 296, 140, 56], "600 K": [625, 429, 246, 109], "900 K": [704, 506, 315, 151]}}, "conductivity_over_relaxation_time_1e18_per_ohm_m_s": {"300 K": [0.038, 0.37, 3.0, 21], "600 K": [0.029, 0.28, 2.6, 20], "900 K": [0.023, 0.23, 2.2, 18]}, "conductivity_over_relaxation_time_by_axis_1e18_per_ohm_m_s": {"a": {"300 K": [0.079, 0.76, 5.8, 36], "600 K": [0.055, 0.54, 4.9, 35], "900 K": [0.043, 0.43, 4.1, 32]}, "b": {"300 K": [0.017, 0.17, 1.5, 8.8], "600 K": [0.014, 0.14, 1.3, 8.7], "900 K": [0.011, 0.11, 1.1, 8.3]}, "c": {"300 K": [0.019, 0.19, 1.8, 17], "600 K": [0.018, 0.17, 1.7, 16], "900 K": [0.016, 0.16, 1.6, 14]}}, "fermi_level_below_the_valence_band_top_eV": {"300 K": [-0.08, -0.01, 0.07, 0.26], "600 K": [-0.22, -0.1, 0.03, 0.23], "900 K": [-0.4, -0.22, -0.04, 0.2]}, "conductivity_mass_in_electron_masses": {"300 K": [0.74, 0.76, 0.93, 1.4], "600 K": [0.98, 0.99, 1.1, 1.4], "900 K": [1.2, 1.2, 1.3, 1.5]}, "seebeck_mass_in_electron_masses": {"300 K": [0.82, 0.83, 0.96, 1.8], "600 K": [1.1, 1.1, 1.2, 2.0], "900 K": [1.5, 1.5, 1.5, 2.0]}, "highest_power_factor_over_relaxation_time_1e10_W_per_m_K2_s": {"300 K": 5.9, "600 K": 23, "900 K": 40}, "doping_at_that_power_factor_per_cm3": {"300 K": 1e+21, "600 K": 1e+21, "900 K": 1e+21}, "seebeck_coefficient_at_that_power_factor_microvolt_per_K": {"300 K": 53, "600 K": 107, "900 K": 148}, "with_a_coefficient_of_at_least_100_microvolt_per_K": {"highest_power_factor_over_relaxation_time_1e10_W_per_m_K2_s": {"300 K": 4.5}, "doping_at_that_power_factor_per_cm3": {"300 K": 2e+20}, "seebeck_coefficient_at_that_power_factor_microvolt_per_K": {"300 K": 101}}, "gap_of_these_bands_eV": 2.07}, "structure": {"cell": {"a": 7.955, "b": 6.782, "c": 6.514}, "sites": [["Cu", "4b", 0.2474, 0.177, 0], ["Mg", "2a", 0, 0.3461, 0.4889], ["Si", "2a", 0, 0.6764, 0.9913], ["Se", "2a", 0, 0.3533, 0.8868], ["Se", "2a", 0, 0.6967, 0.344], ["Se", "4b", 0.2315, 0.8409, 0.8678]], "relaxed_in": "r²SCAN", "starting_structure": "a measured one from the Crystallography Open Database"}, "ground_state": {"method": "r²SCAN", "program": "dft", "energy_above_hull_meV_per_atom": 14, "magnetic_order": "none"}, "notes_on_the_results": {"notes": ["The bands are r²SCAN's, corrected by a fit to HSE06's own levels at 50 k-points. Near the edges the fit misses a point that is left out of it by about 10 meV, on average.", "The bands have a gap of 2.07 eV, against a gap of 1.33 eV in r²SCAN with spin–orbit coupling.", "Within 0.3 eV of their top, the valence bands have maxima at Γ (one valley) and at Γ (one valley, 0.16 eV lower). Near the valence band's top the fit misses one of HSE06's own levels by 39 meV, so a valley there may be only the fit's, and the holes' masses and coefficients may be well off.", "The highest power factor is sought among the dopings of 10¹⁷ to 10²¹ per cm³ that give the coefficient the carriers' own sign, and leave the Fermi level within 0.5 eV of the gap. At 300, 600 and 900 K it is still rising at one of those limits. At 300 K its coefficient is under 100 μV/K in size, so the carriers' own conduction of heat would leave a poor thermoelectric."], "on_the_method": {"known_error": "In our only tests with gaps over 1 eV in r²SCAN, on three oxides and TiCoSb, whose gaps reach 2.2 eV, it fell short of all 14 measured coefficients, typically by a third."}}, "run_times": {"this_property": ["r²SCAN+SOC single point with band energies, 6 runs (16 atoms, 36 k-points): from 20 s (bands at 4 k-points) to 67 s (bands at 38 k-points) on 16 vCPUs (AMD EPYC), summing to 4.5 min.", "Gaussian-process model of a hybrid's correction to the bands, 4 runs: 2 to 3 s each on 4 vCPUs (AMD EPYC), summing to 9 s.", "HSE06+SOC single point with band energies, 7 runs (16 atoms, 3×3×3 k-mesh, bands at 6 k-points, light settings): 6.0 to 7.4 min each on 16 vCPUs (AMD EPYC), summing to 46 min.", "BoltzTraP2, band interpolation and Boltzmann transport (16 atoms, 18 bands, 113 irreducible k-points): 10 s on 4 vCPUs (AMD EPYC).", "BoltzTraP2, band interpolation and search for valleys (16 atoms, 18 bands, 113 irreducible k-points): 8 s on 4 vCPUs (AMD EPYC).", "Together these used 14 vCPU-hours."]}}